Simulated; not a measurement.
{"formula": "LaNi9Si4", "space_group": "I4/mcm", "property": "plasma frequency and Fermi velocity", "method": {"name": "r²SCAN", "program": "The DFT code and BoltzTraP2 26.3.1", "known_error": "In our tests on 28 metals, its plasma frequencies missed the measured ones by 13% in the median and were mostly too high, most of all in the magnets Fe and FeSn, at 1.7 and 2.6 times the measured."}, "notes": ["BoltzTraP2 interpolated the bands from 2601 irreducible k-points. The sums over the Fermi surface are at 300 K, without spin–orbit coupling. The plasma frequency is Drude's, unscreened. All electrons are taken to have one mean free path λ, which isn't calculated. Correlations that make electrons heavier are left out."], "structure": {"cell": {"a": 7.802, "c": 11.341}, "sites": [["La", "4a", 0, 0, 0.25], ["Ni", "4d", 0, 0.5, 0], ["Ni", "16k", 0.0682, 0.2053, 0], ["Ni", "16l", 0.1293, 0.6293, 0.3155], ["Si", "16l", 0.1711, 0.6711, 0.1165]], "relaxed_in": "r²SCAN", "starting_structure": "a measured one from the Crystallography Open Database"}, "values": {"plasma_frequency_eV": 2.95, "rms_fermi_velocity_1e5_m_per_s": 2.49, "resistivity_times_mean_free_path_1e-16_ohm_m2": 15.1, "lowest_plasma_frequency_eV": 2.65, "highest_plasma_frequency_eV": 3.48, "resistivity_times_mean_free_path_along_best_axis_1e-16_ohm_m2": 10.8, "resistivity_times_mean_free_path_along_worst_axis_1e-16_ohm_m2": 18.8}, "ground_state": {"method": "r²SCAN", "program": "dft", "energy_above_hull_meV_per_atom": 2, "magnetic_order": "none"}, "notes_on_the_results": {"notes": ["The plasma frequency is 2.65 eV in the ab plane and 3.48 along c, with a root mean square of 2.95. On their own k-mesh, these sums have 0.66 states per eV and atom at the Fermi level.", "The resistivity times λ is 18.8 × 10⁻¹⁶ Ω m² in the ab plane and 10.8 along c, with a harmonic mean of 15.1."]}, "run_times": {"this_property": ["r²SCAN single point with band energies, 18 runs (28 atoms, 5×5×5 k-mesh): from 16 s (bands at 27 k-points) to 1.8 min (bands at 405 k-points) on 16 vCPUs (AMD EPYC), summing to 20 min.", "BoltzTraP2, band interpolation and Boltzmann transport, 6 runs (28 atoms): from 6 s (13 bands, 27 irreducible k-points) to 60 s (14 bands, 2,601 irreducible k-points) on 4 vCPUs (AMD EPYC), summing to 97 s.", "Together these used 5.5 vCPU-hours."]}}